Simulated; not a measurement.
{"material": "amorphous SiO₂/largely crystalline HfO₂ with an oxide layer of 50% Ba and 50% Po", "family": "dipole layers between amorphous silica and largely crystalline hafnia", "design": {"dopant": "Ba", "codopant": "Po", "share": 50}, "added_cations_1e14_per_cm2": {"Ba": 3.63, "Po": 3.63}, "method": "Learned potentials made this structure. NEP89 quenched the two films, and PET-MAD relaxed them, and then, with every mass set to 25 u, melted the middle of the stack at 5000 K, held it at 3200 K for 4.5 ps, cooled it to 1400 K in 9 ps and then to 100 K, and relaxed it. r²SCAN at 500 eV (PAW, Γ point, dipole correction) then relaxed it for up to 12 steps, towards 0.12 eV/Å. Atoms tagged 0 stayed where the potentials put them, and those tagged 2 moved as one body. The undoped stacks' and crystalline oxides' values were calculated beforehand in the DFT code, with the same PAW files. A threshold shift is the vacuum step of a blank, which is the same stack with a layer of HfO₂, less this stack's.", "check_against_measurements": "This method missed its check: for six elements, differences between mean shifts were 0.32 V off, where 0.25 was allowed and predicting no change gives 0.44. That supports a large change's direction, and not its size. The other quantities are unchecked. No measured shift was compared for Ba. No measured shift was compared for Po.", "limits": "There is no silicon channel, gate metal or fixed charge, and the layer was put at the interface by hand. The potentials have no explicit long-range electrostatics. PET-MAD's energies favour large dipoles more than r²SCAN's do, so it probably exaggerates differences between layers. The slab's free faces can set its gap. The melt's height is fixed by an assumed volume for each oxide, which the added thickness mostly repeats.", "note": "This is one small glass. Its step scatters from glass to glass by 0.6 to 1.2 V, depending on the layer, so only the mean of many is a prediction. A state's shares are as the DFT code divides it among the atoms, and another division would give other shares.", "zero_of_the_shifts": "The blank only adds HfO₂ to HfO₂, which should shift nothing, yet its vacuum step lies 0.26 ± 0.05 V from that of the stack with no layer, for an unknown cause. So the zero of these shifts is unsure by about that much, and those from the blank were mostly more negative than the measured ones.", "threshold_shift_of_all_cells_V": {"mean": -1.152, "standard_error": 0.073, "cells": 127, "mean_from_the_stack_with_no_layer": -0.888}, "r2SCAN": {"vacuum_step_hafnia_less_silica_eV": -0.512, "slab_gap_eV": 3.233, "highest_filled_state_shares": {"O": 0.94, "Si": 0.0, "Hf": 0.06, "Po": 0.0, "Ba": 0.0}, "lowest_empty_state_shares": {"O": 0.5, "Si": 0.02, "Hf": 0.03, "Po": 0.44, "Ba": 0.01}, "threshold_shift_V": -1.105, "largest_force_left_eV_per_angstrom": 0.106, "dopants": {"Ba": {"effective_coordination_number": 6.85, "oxygen_bond_angstrom": 2.759, "share_of_its_oxygens_on_Si": 0.31, "share_of_its_oxygens_on_Hf": 0.72}, "Po": {"effective_coordination_number": 3.67, "oxygen_bond_angstrom": 2.078, "share_of_its_oxygens_on_Si": 0.47, "share_of_its_oxygens_on_Hf": 0.4}}, "Si_O_Si_bridges": 44, "oxygens_on_one_Si": 9, "O_O_bonds": 0}, "structure_from_the_learned_potentials": {"cell_angstrom": [10.5, 10.5, 29.0], "elements": "O O O O Si O Si O O O O O Si O O Si Si Si O Si Si O O O Si O Si O O Si O O O Si O O O O O Si Si O O Si O O O O O Si Si O O O O O O Si Si O Si O O O Si Si O O Si O O Si O O Hf Hf O O O O O O O O O Hf Hf O Hf O Hf Hf Hf Hf O O Hf O Hf O O O O O O O O Hf Hf O Hf Hf Hf O O O Hf O O O O O O Hf O Hf O O O O O O Hf Hf O O O Hf O O O O Hf Hf Po O Po Ba O O O Ba O O O Ba Po O O Po O O Ba O", "tags": "10110000110111101011100100001110110111110001000101110100000011100101001011211212112221121211122221221211121222221122222121121111121221211112221211111111111111111111", "positions_angstrom": [[5.1, 7.497, 10.088], [8.443, 6.073, 7.761], [4.369, 1.667, 10.225], [3.174, 10.38, 14.046], [9.724, 2.888, 8.242], [2.887, 0.908, 7.947], [4.263, 3.494, 6.915], [10.034, 6.24, 5.751], [0.693, 8.979, 10.164], [2.267, 2.003, 13.052], [4.219, 4.968, 6.248], [10.196, 6.686, 9.987], [3.217, 0.76, 9.541], [5.306, 4.946, 9.552], [2.248, 5.137, 12.978], [7.697, 0.242, 5.772], [1.446, 2.045, 11.619], [8.454, 5.959, 6.128], [2.647, 1.806, 15.745], [2.864, 4.571, 11.528], [4.917, 3.301, 9.889], [3.634, 6.554, 8.109], [2.22, 6.694, 5.945], [9.147, 8.446, 11.769], [1.938, 1.7, 6.86], [7.77, 4.581, 5.538], [6.352, 8.117, 6.032], [4.83, 7.526, 5.887], [7.998, 5.746, 13.115], [2.104, 1.047, 14.398], [8.136, 5.464, 10.441], [3.028, 2.708, 6.159], [8.902, 8.847, 8.93], [9.178, 5.698, 9.18], [8.655, 2.882, 7.055], [9.04, 2.087, 9.499], [6.498, 2.76, 9.979], [4.288, 3.764, 11.508], [1.901, 0.968, 10.5], [7.883, 2.259, 10.633], [7.491, 9.409, 8.415], [9.236, 10.458, 5.328], [0.541, 7.594, 7.846], [10.463, 7.833, 11.095], [6.641, 9.567, 5.3], [3.904, 3.24, 8.507], [10.012, 4.357, 8.877], [6.491, 9.74, 9.647], [6.643, 8.289, 7.614], [4.292, 6.19, 9.542], [8.626, 4.856, 11.882], [5.354, 6.733, 13.37], [7.672, 0.173, 7.406], [0.918, 7.291, 12.315], [0.144, 10.117, 7.613], [0.609, 8.67, 5.445], [5.844, 3.1, 6.744], [0.024, 8.908, 8.694], [0.727, 7.261, 6.245], [7.322, 1.73, 5.22], [0.749, 5.831, 13.046], [1.743, 3.514, 11.005], [3.036, 5.856, 10.558], [1.306, 0.767, 5.688], [0.179, 10.134, 5.983], [5.148, 9.101, 10.316], [0.671, 2.4, 7.661], [10.223, 4.935, 12.172], [3.73, 6.478, 6.512], [7.495, 7.1, 5.486], [3.774, 9.735, 9.767], [7.357, 3.101, 6.126], [5.537, 1.924, 15.462], [1.157, 3.587, 18.511], [7.428, 6.989, 23.352], [3.873, 8.339, 18.23], [9.789, 4.986, 17.168], [8.576, 1.739, 23.78], [5.078, 1.759, 20.236], [8.902, 3.49, 21.967], [8.952, 2.289, 17.448], [0.183, 5.973, 14.568], [3.325, 5.235, 23.777], [0.928, 3.486, 21.774], [0.889, 8.738, 23.733], [2.614, 3.511, 19.814], [9.02, 0.536, 18.435], [8.577, 8.737, 23.78], [7.012, 8.56, 16.033], [6.176, 3.491, 21.767], [1.143, 6.932, 19.723], [9.679, 3.801, 18.812], [7.472, 1.923, 16.069], [7.428, 3.489, 23.353], [3.331, 8.742, 23.776], [6.135, 8.74, 23.721], [4.767, 8.741, 22.247], [2.45, 8.8, 19.715], [10.019, 8.739, 22.258], [3.33, 1.739, 23.776], [7.787, 8.663, 14.015], [3.647, 3.489, 21.959], [10.325, 8.662, 20.152], [10.048, 5.518, 19.987], [4.92, 5.028, 20.121], [3.652, 6.99, 21.967], [4.496, 4.728, 15.888], [4.767, 1.741, 22.246], [7.431, 10.488, 23.353], [0.886, 1.74, 23.735], [10.019, 1.74, 22.259], [2.181, 3.488, 23.357], [1.291, 10.375, 19.773], [5.775, 8.042, 17.561], [8.9, 6.992, 21.962], [6.131, 5.24, 23.724], [2.181, 6.989, 23.358], [6.178, 6.988, 21.765], [0.93, 6.992, 21.773], [6.873, 6.388, 15.547], [3.651, 10.492, 21.96], [6.259, 1.709, 17.982], [0.593, 0.466, 14.502], [2.185, 10.488, 23.358], [8.805, 7.553, 16.52], [5.786, 0.026, 19.51], [7.91, 10.374, 16.586], [2.319, 1.519, 19.932], [7.668, 4.245, 19.131], [0.883, 5.243, 23.725], [7.78, 0.879, 11.514], [8.573, 5.242, 23.776], [4.764, 5.238, 22.249], [5.912, 3.496, 19.526], [6.135, 1.742, 23.72], [4.012, 3.257, 18.268], [4.175, 10.369, 17.929], [8.861, 5.728, 15.655], [7.628, 9.94, 19.342], [8.904, 10.489, 21.967], [0.929, 10.488, 21.778], [6.178, 10.488, 21.767], [4.289, 1.718, 16.998], [10.015, 5.242, 22.252], [7.112, 7.7, 12.398], [4.981, 8.753, 19.991], [5.881, 4.912, 14.539], [7.559, 7.045, 19.51], [5.386, 9.3, 11.931], [9.793, 1.692, 19.937], [2.184, 7.112, 17.959], [5.298, 1.289, 12.858], [5.385, 9.178, 14.968], [10.386, 1.805, 11.983], [0.298, 10.323, 18.002], [2.094, 4.928, 16.411], [3.867, 8.351, 13.973], [2.304, 5.436, 20.174], [3.003, 7.802, 15.693], [9.278, 0.381, 12.985], [8.137, 3.343, 11.858], [8.113, 1.463, 14.21], [0.555, 8.749, 15.994], [7.669, 3.96, 15.551]]}, "structure_after_r2SCAN": {"cell_angstrom": [10.5, 10.5, 29.0], "elements": "O O O O Si O Si O O O O O Si O O Si Si Si O Si Si O O O Si O Si O O Si O O O Si O O O O O Si Si O O Si O O O O O Si Si O O O O O O Si Si O Si O O O Si Si O O Si O O Si O O Hf Hf O O O O O O O O O Hf Hf O Hf O Hf Hf Hf Hf O O Hf O Hf O O O O O O O O Hf Hf O Hf Hf Hf O O O Hf O O O O O O Hf O Hf O O O O O O Hf Hf O O O Hf O O O O Hf Hf Po O Po Ba O O O Ba O O O Ba Po O O Po O O Ba O", "tags": "10110000110111101011100100001110110111110001000101110100000011100101001011211212112221121211122221221211121222221122222121121111121221211112221211111111111111111111", "positions_angstrom": [[5.111, 7.447, 10.075], [8.443, 6.073, 7.761], [4.38, 1.623, 10.186], [3.155, 10.302, 13.624], [9.724, 2.888, 8.242], [2.887, 0.908, 7.947], [4.263, 3.494, 6.915], [10.034, 6.24, 5.751], [0.708, 8.955, 10.155], [2.177, 1.994, 12.996], [4.219, 4.968, 6.248], [10.192, 6.663, 9.966], [3.22, 0.714, 9.528], [5.319, 4.918, 9.537], [2.216, 5.04, 12.899], [7.697, 0.242, 5.772], [1.393, 2.002, 11.548], [8.454, 5.959, 6.128], [2.584, 1.508, 15.598], [2.835, 4.5, 11.452], [4.921, 3.269, 9.861], [3.634, 6.554, 8.109], [2.22, 6.694, 5.945], [9.16, 8.41, 11.733], [1.938, 1.7, 6.86], [7.77, 4.581, 5.538], [6.352, 8.117, 6.032], [4.83, 7.526, 5.887], [7.972, 5.675, 13.038], [2.061, 0.873, 14.204], [8.111, 5.444, 10.399], [3.028, 2.708, 6.159], [8.901, 8.849, 8.929], [9.174, 5.691, 9.169], [8.655, 2.882, 7.055], [9.052, 2.056, 9.466], [6.497, 2.727, 9.903], [4.272, 3.715, 11.458], [1.901, 0.904, 10.473], [7.867, 2.202, 10.569], [7.491, 9.409, 8.415], [9.236, 10.458, 5.328], [0.541, 7.594, 7.846], [10.476, 7.803, 11.076], [6.641, 9.567, 5.3], [3.904, 3.24, 8.507], [10.012, 4.357, 8.877], [6.483, 9.697, 9.649], [6.643, 8.289, 7.614], [4.295, 6.154, 9.527], [8.604, 4.792, 11.822], [5.384, 6.718, 13.242], [7.672, 0.173, 7.406], [0.914, 7.218, 12.284], [0.144, 10.117, 7.613], [0.609, 8.67, 5.445], [5.844, 3.1, 6.744], [0.024, 8.908, 8.694], [0.727, 7.261, 6.245], [7.322, 1.73, 5.22], [0.725, 5.737, 12.968], [1.723, 3.453, 10.899], [3.026, 5.804, 10.513], [1.306, 0.767, 5.688], [0.179, 10.134, 5.983], [5.134, 9.051, 10.301], [0.671, 2.4, 7.661], [10.202, 4.852, 12.077], [3.73, 6.478, 6.512], [7.495, 7.1, 5.486], [3.773, 9.687, 9.724], [7.357, 3.101, 6.126], [5.38, 1.979, 15.29], [0.984, 3.233, 18.297], [7.321, 6.707, 23.071], [3.726, 8.074, 17.846], [9.68, 4.726, 16.975], [8.468, 1.457, 23.499], [4.947, 1.479, 19.948], [8.795, 3.208, 21.686], [8.87, 2.089, 17.203], [0.142, 5.852, 14.475], [3.218, 4.953, 23.497], [0.821, 3.204, 21.494], [0.782, 8.456, 23.452], [2.419, 3.178, 19.604], [8.922, 0.314, 18.176], [8.47, 8.455, 23.5], [7.027, 8.454, 15.919], [6.069, 3.209, 21.487], [1.037, 6.616, 19.414], [9.518, 3.51, 18.651], [7.348, 1.851, 15.896], [7.321, 3.207, 23.073], [3.224, 8.46, 23.496], [6.028, 8.458, 23.441], [4.66, 8.459, 21.966], [2.372, 8.45, 19.366], [9.912, 8.458, 21.977], [3.223, 1.458, 23.495], [7.818, 8.519, 13.925], [3.54, 3.207, 21.678], [10.257, 8.388, 19.863], [9.934, 5.227, 19.747], [4.893, 4.839, 19.842], [3.544, 6.708, 21.686], [4.196, 5.256, 15.63], [4.66, 1.459, 21.966], [7.324, 10.206, 23.073], [0.779, 1.459, 23.454], [9.912, 1.458, 21.978], [2.074, 3.206, 23.076], [1.214, 10.008, 19.509], [5.686, 7.904, 17.292], [8.793, 6.71, 21.681], [6.023, 4.958, 23.443], [2.074, 6.707, 23.077], [6.07, 6.706, 21.485], [0.822, 6.71, 21.492], [6.814, 6.289, 15.422], [3.543, 10.21, 21.679], [6.179, 1.515, 17.719], [0.582, 0.218, 14.263], [2.078, 10.207, 23.078], [8.73, 7.369, 16.439], [5.679, -0.302, 19.303], [7.895, 10.256, 16.33], [2.183, 1.191, 19.686], [7.517, 3.993, 18.836], [0.776, 4.962, 23.445], [7.758, 0.804, 11.389], [8.466, 4.96, 23.496], [4.657, 4.957, 21.968], [5.784, 3.248, 19.302], [6.028, 1.46, 23.44], [3.854, 3.026, 18.022], [4.114, 10.148, 17.788], [8.774, 5.553, 15.52], [7.527, 9.656, 18.991], [8.796, 10.207, 21.687], [0.822, 10.206, 21.497], [6.071, 10.206, 21.486], [4.227, 1.454, 16.866], [9.908, 4.96, 21.972], [7.087, 7.606, 12.33], [4.896, 8.453, 19.743], [5.694, 4.924, 14.457], [7.347, 6.736, 19.256], [5.353, 9.212, 11.916], [9.587, 1.502, 19.694], [1.958, 6.772, 17.579], [5.335, 1.25, 12.768], [5.477, 9.317, 14.774], [10.341, 1.735, 11.898], [0.206, 10.112, 17.758], [1.887, 4.443, 16.247], [3.905, 8.414, 14.033], [2.202, 5.133, 19.868], [3.088, 8.393, 15.873], [9.228, 0.294, 12.863], [8.107, 3.279, 11.795], [8.034, 1.368, 14.044], [0.46, 8.503, 15.83], [7.528, 3.859, 15.39]]}, "run_times": ["melt and quench of 2 cells with the learned potential PET-MAD, 64 runs (164 atoms): 2,503 to 6,316 s each on 4 vCPUs (AMD EPYC, Intel Xeon).", "r²SCAN relaxation, 127 runs (164 atoms): 469 to 2,619 s each on 16 vCPUs (AMD EPYC, Intel Xeon).", "HSE06 single point, 4 runs (164 atoms): 750 to 1,124 s each on 16 vCPUs (AMD EPYC, Intel Xeon)."]}